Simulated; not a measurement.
{"formula": "C5H8N2O4S", "space_group": "P2_1/c", "property": "Bader charges", "method": {"name": "r²SCAN+rVV10, with Bader's analysis of the density", "program": "our DFT code", "known_error": "In our tests on over 100 crystals, our DFT code's and VASP's mean charges of an element differed by 0.01 e in the median, and by about 0.3 e at most, in perchlorates, where our DFT code's match a calculation with all the electrons."}, "notes": ["Sites are numbered by element in the order of the structure's list, and are given only where an element's atoms differ by 0.05 e or more.", "A Bader charge is not an oxidation state: in a salt it's usually smaller, and in an alloy it also counts how the atoms share the space.", "Our own script averages the atoms' charges, and gives any maximum of the density on a bond between two like atoms of a non-metal or metalloid to those atoms.", "The remaining notes are on the crystal's structure and ground state.", "In a crystal of molecules, the gap in r²SCAN+rVV10 was typically 35 to 45% narrower than by G₀W₀ in our tests."], "values": {"mean_charges_e": {"C": 0.32, "H": 0.33, "O": -1.4, "N": -1.35, "S": 4.04}, "charges_of_unlike_sites_e": {"C1": 0.02, "C2": 0.6, "C3": 0.02, "C4": 0.47, "C5": 0.5, "H1": 0.08, "H2": 0.1, "H3": 0.12, "H4": 0.5, "H5": 0.51, "H6": 0.13, "H7": 0.54, "H8": 0.66, "O1": -1.42, "O2": -1.41, "O3": -1.41, "O4": -1.34}, "mean_basin_volumes_Å3": {"C": 10.0, "H": 4.3, "O": 16.5, "N": 15.0, "S": 3.6}}, "structure": {"cell": {"a": 10.932, "b": 6.19, "c": 13.714, "beta": 127.42}, "sites": [["C", "4e", 0.0227, 0.24, 0.2683], ["C", "4e", 0.0415, 0.7454, 0.1675], ["C", "4e", 0.0624, 0.25, 0.4625], ["C", "4e", 0.1787, 0.2397, 0.3325], ["C", "4e", 0.2171, 0.2505, 0.5207], ["H", "4e", 0.0183, 0.2459, 0.015], ["H", "4e", 0.0526, 0.7363, 0.3312], ["H", "4e", 0.2351, 0.2346, 0.2895], ["H", "4e", 0.2349, 0.748, 0.6778], ["H", "4e", 0.2688, 0.7463, 0.3197], ["H", "4e", 0.3009, 0.244, 0.1195], ["H", "4e", 0.3899, 0.2454, 0.5002], ["H", "4e", 0.4941, 0.0084, 0.7711], ["O", "4e", 0.2769, 0.7441, 0.5624], ["O", "4e", 0.4304, 0.7396, 0.988], ["O", "4e", 0.4795, 0.0603, 0.3221], ["O", "4e", 0.4792, 0.047, 0.8354], ["N", "4e", 0.1927, 0.7469, 0.2265], ["N", "4e", 0.2736, 0.2454, 0.4565], ["S", "4e", 0.4298, 0.7411, 0.0935]], "relaxed_in": "r²SCAN+rVV10", "starting_structure": "a measured one from the Crystallography Open Database"}, "ground_state": {"method": "r²SCAN+rVV10", "program": "our DFT code", "energy_above_hull_meV_per_atom": 152, "magnetic_order": "none"}, "notes_on_the_results": {"notes": ["The remaining notes are on the crystal's structure and ground state.", "Its volume ends 5% smaller than in the measured structure from which it began. The calculation leaves out thermal and zero-point expansion."]}, "run_times": {"this_property": ["Our DFT code, r²SCAN+rVV10 single point with Bader charges (80 atoms, 54 k-points): 24 s on 16 vCPUs (AMD EPYC)."]}}